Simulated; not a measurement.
{"formula": "RbMg2Cd2Sb3", "space_group": "Pmmm", "property": "relaxed structure and formation energy", "method": {"name": "r²SCAN+rVV10", "program": "dft"}, "notes": ["A learned potential took the relaxation's first steps, and DFT finished it. No distortion of lower symmetry was looked for, except any that an order of spins or orbitals brings, so the crystal may be unstable against one.", "The values with spin–orbit coupling rest on a further run, with no atom moved. All the others leave it out.", "The hull is built from a list of measured and predicted phases of these elements, in the same method. Most of those were relaxed by a learned potential and then loosely by DFT, which in a few left the potential's cell as it was.", "A label such as Sb1 counts that element's sites, in the structure's order.", "The formation energy is relative to bcc Rb, hcp Mg, hcp Cd and rhombohedral Sb.", "Our list of phases has no other structure of this formula, so none was compared.", "Without spin–orbit coupling, a narrow gap in r²SCAN+rVV10 of a compound of Sb, Te, Hg or Tl can be too wide as well as too narrow.", "With spin–orbit coupling a gap in r²SCAN+rVV10 is usually too narrow, so it needn't be nearer the real one than the gap without."], "caution": "Some of these results are doubtful; see the notes after them.", "structure": {"cell": {"a": 4.654, "b": 4.693, "c": 11.231}, "sites": [["Rb", "1a", 0, 0, 0], ["Mg", "2s", 0.5, 0, 0.3357], ["Cd", "2r", 0, 0.5, 0.334], ["Sb", "1c", 0, 0, 0.5], ["Sb", "2t", 0.5, 0.5, 0.1905]], "relaxed_in": "r²SCAN+rVV10", "before_relaxation": {"source": "a calculated one from the Open Quantum Materials Database", "space_group": "Pmmm", "cell": {"a": 4.715, "b": 4.735, "c": 11.267}, "sites": [["Rb", "1a", 0, 0, 0], ["Mg", "2s", 0.5, 0, 0.3334], ["Cd", "2r", 0, 0.5, 0.3329], ["Sb", "1c", 0, 0, 0.5], ["Sb", "2t", 0.5, 0.5, 0.1868]]}}, "values": {"formation_energy_eV_per_atom": -0.437, "energy_above_hull_meV_per_atom": 0, "cohesive_energy_eV_per_atom": 2.38, "band_gap_eV": 0.6, "gap_is_direct": true, "least_direct_gap_eV": 0.6, "density_g_per_cm3": 4.9, "volume_Å3_per_atom": 30.66, "magnetic_order": "none", "formation_energy_with_spin_orbit_eV_per_atom": -0.437, "band_gap_with_spin_orbit_eV": 0.45, "least_direct_gap_with_spin_orbit_eV": 0.45, "dimensions_of_bonding": 3, "is_polar": false, "nearest_neighbours_Å": {"Cd–Sb": 2.83, "Mg–Sb": 2.86, "Rb–Sb": 3.94}, "neighbours": {"Rb": "8 Sb at 3.94 Å, 4 Cd at 4.42 Å, 4 Mg at 4.43 Å and 4 Rb (2 at 4.65 and 2 at 4.69 Å)", "Mg": "4 Sb (2 at 2.86 and 2 at 2.97 Å), 4 Cd at 3.30 Å and 1 Mg at 3.69 Å", "Cd": "4 Sb (2 at 2.83 and 2 at 3.00 Å) and 4 Mg at 3.30 Å", "Sb1": "4 Mg at 2.97 Å and 4 Cd at 3.00 Å", "Sb2": "2 Cd at 2.83 Å, 2 Mg at 2.86 Å and 4 Rb at 3.94 Å"}, "shortest_distances_of_other_pairs_Å": {"Cd–Cd": 3.73}, "lowest_mixture_of_other_formulas": [{"formula": "RbMg3CdSb3", "space_group": "Pmm2", "share_of_atoms": 0.667, "formation_energy_eV_per_atom": -0.521, "structure_is_from": "OQMD"}, {"formula": "RbCd4Sb3", "space_group": "Cmcm", "share_of_atoms": 0.333, "formation_energy_eV_per_atom": -0.254, "structure_is_from": "our own calculations"}], "energy_above_that_mixture_meV_per_atom": -5}, "notes_on_the_results": {"notes": ["With a gap as narrow as this crystal's, r²SCAN+rVV10 can put the wrong valley lowest, as it does in Ge.", "The relaxed crystal is itself among the listed phases, one from OQMD.", "No moments survive from a start with parallel spins.", "The band gap is direct, at Γ."], "on_the_method": {"known_error": "On compounds with a large volume per atom in our tests, it missed measured formation enthalpies by 0.06 eV per atom and volumes by 1.7% on average. Its competing phases and elements may have used any of our builds. Put on one zero, their energies agreed within 0.13 meV per atom in nine of ten, but about one magnetic run in fifty ended in another state."}}, "run_times": {"relaxation_and_ground_state": ["The learned potential PET-MAD, first guess at the structure, which DFT may not use (8 atoms): 12 s on 4 vCPUs (AMD EPYC).", "r²SCAN+rVV10 single point, 4 runs (8 atoms): from 10 s (60 k-points) to 28 s (168 k-points) on 4 vCPUs, summing to 82 s.", "r²SCAN+rVV10 relaxation (8 atoms, 72 k-points, 6 steps): 34 s on 4 vCPUs (Intel Xeon).", "r²SCAN+rVV10 single point with band energies (8 atoms, 100 k-points, bands at 118 k-points): 8 s on 16 vCPUs (AMD EPYC).", "r²SCAN+rVV10 single point with band energies (8 atoms, 100 k-points, bands at 11 k-points): 14 s on 4 vCPUs (AMD EPYC).", "r²SCAN+rVV10+SOC single point with band energies, 2 runs (8 atoms, 60 k-points): 8 s (with a search for the band edges over many further k-points) and 10 s (bands at 10 k-points) on 16 vCPUs (AMD EPYC).", "Together these used 16 vCPU-minutes."]}}